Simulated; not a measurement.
{"formula": "Sc3Cu2Ga3", "space_group": "Cmcm", "property": "electric field gradients and quadrupole couplings", "method": {"name": "r²SCAN", "program": "dft", "known_error": "In our tests on 74 crystals, 83 quadrupole couplings of various elements lay typically 10% from the measured ones, and within 25% four times in five, though small ones can be far off."}, "notes": ["The gradients are for atoms at rest. Vzz is the tensor's principal value of largest size. A coupling is the size of eQVzz/h, for the isotope's tabulated quadrupole moment Q (Stone, IAEA, INDC(NDS)-0833, 2021). A site's number counts its element's sites in the structure's order."], "caution": "Some of these results are doubtful; see the notes after them.", "values": {"sites": {"Sc1": {"Vzz_1e21_V_per_m2": 2.04, "asymmetry": 0.93, "isotope": "45Sc", "quadrupole_coupling_size_MHz": 10.8, "highest_NQR_line_MHz": 2.11}, "Sc2": {"Vzz_1e21_V_per_m2": 1.25, "asymmetry": 0.63, "isotope": "45Sc", "quadrupole_coupling_size_MHz": 6.66, "highest_NQR_line_MHz": 1.37}, "Cu": {"Vzz_1e21_V_per_m2": 2.87, "asymmetry": 0.1, "Vzz_axis": "towards a neighbouring Ga", "isotope": "63Cu", "quadrupole_coupling_size_MHz": 15.2, "highest_NQR_line_MHz": 7.63}, "Ga1": {"Vzz_1e21_V_per_m2": 2.19, "asymmetry": 0.03, "isotope": "69Ga", "quadrupole_coupling_size_MHz": 9.06, "highest_NQR_line_MHz": 4.53}, "Ga2": {"Vzz_1e21_V_per_m2": 6.08, "asymmetry": 0.5, "isotope": "69Ga", "quadrupole_coupling_size_MHz": 25.1, "highest_NQR_line_MHz": 13.1}}}, "structure": {"cell": {"a": 4.114, "b": 9.873, "c": 13.617}, "sites": [["Sc", "4c", 0, 0.143, 0.25], ["Sc", "8f", 0, 0.4127, 0.1095], ["Cu", "8f", 0, 0.2934, 0.6021], ["Ga", "4c", 0, 0.8519, 0.25], ["Ga", "8f", 0, 0.1175, 0.0395]], "relaxed_in": "r²SCAN", "starting_structure": "a calculated one from the Alexandria database"}, "ground_state": {"method": "r²SCAN", "program": "dft", "energy_above_hull_meV_per_atom": 17, "magnetic_order": "none"}, "notes_on_the_results": {"notes": ["Among the atoms of Cu, Vzz lies along 2 different directions.", "By Löwdin's projections, Cu's d orbitals hold 9.66 electrons, and dxy + dx²−y² − (dxz + dyz)/2 − dz² is −0.02, with z along the axis of Vzz. These counts move charge from anions to cations, so they compare only between sites with like neighbours, and to about 0.03 electron. A positive imbalance makes Vzz more positive, but uneven p orbitals, which aren't counted, often outweigh it.", "At Sc1, Sc2, Ga1 and Ga2, a coarser mesh of k-points may change the gradient by up to a quarter, or by 0.04 × 10²¹ V/m² where it is small.", "Where the asymmetry is near 1, Vzz's sign and axis say little."]}, "run_times": {"this_property": ["r²SCAN single point with electric field gradients, 2 runs (16 atoms): 22 s (384 k-points) and 37 s (768 k-points) on 16 vCPUs (AMD EPYC).", "r²SCAN single point (16 atoms, 384 k-points): 31 s on 16 vCPUs (AMD EPYC).", "Together these used 24 vCPU-minutes."]}}